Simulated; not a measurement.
{"formula": "Ta4C2AsP", "space_group": "P-6m2", "property": "optical response and colour of a metal", "method": {"name": "r²SCAN", "program": "dft", "known_error": "In our tests on 21 metals, its reflectance near 633 nm missed the measured one by 4 percentage points in the median, but by 19 to 28 in copper, TiN and AuAl₂, and in an earlier test by 38 in VN."}, "notes": ["The spectrum is that of independent particles, without local fields or spin–orbit coupling. The free electrons' damping isn't calculated, but taken as 0.1 eV. The transitions between bands are smeared by 0.1 eV, and their lifetimes, which would smooth peaks and dips, are left out.", "A reflectance is a flat surface's at normal incidence, and the colour is that of its mirror reflection in daylight. They and ε are means over polarisations. The film is free-standing and has that mean ε, and the sunlight is AM1.5G. The sphere is far smaller than the wavelength, and a value for a range is a mean over photon energy.", "The lowest plasmon is taken as the first energy at which ε₁ rises through zero with an ε₂ under 2, or under 5 if that zero is sharp. The strongest peak of energy loss can lie far higher. Over 8 eV ε₁ often grazes zero, so the plasmon can be many eV wide, and another zero could have counted. Its energy hasn't been tested against measurement."], "structure": {"cell": {"a": 3.312, "c": 11.646}, "sites": [["Ta", "2g", 0, 0, 0.3525], ["Ta", "2h", "1/3", "2/3", 0.1592], ["C", "2i", "2/3", "1/3", 0.254], ["As", "1a", 0, 0, 0], ["P", "1d", "1/3", "2/3", 0.5]], "relaxed_in": "r²SCAN", "starting_structure": "a calculated one from the Open Quantum Materials Database"}, "values": {"unscreened_plasma_energy_of_free_electrons_eV": 5.44, "least_unscreened_plasma_energy_over_polarisations_eV": 5.36, "polarisation_of_plasmon_and_onset": "none, as they are those of the mean ε", "lowest_plasmon_eV": 22.45, "interband_onset_eV": null, "reflectance_percent": {"450 nm": 45, "550 nm": 51, "633 nm": 53, "650 nm": 53}, "permittivity_at_633_nm": {"ε1": 0.91, "ε2": 21}, "interband_ε2": {"0.5 eV": 19, "0.75 eV": 25, "1 eV": 41, "1.25 eV": 34, "1.5 eV": 23, "2 eV": 20, "3 eV": 15, "5 eV": 11}, "colour_CIELAB": {"L*": 77, "a*": 0, "b*": 6, "C*": 6}, "sunlight_absorbed_by_an_opaque_piece_percent": 42, "daylight_through_a_10_nm_film_percent": 24, "width_of_hyperbolic_range_eV": 0.0, "absorption_of_a_small_sphere_in_water_um2_per_um3": {"400 to 700 nm": 14, "700 to 1350 nm": 5.2}, "mean_interband_ε2_from_800_to_2500_nm": 30}, "ground_state": {"method": "r²SCAN", "program": "dft", "energy_above_hull_meV_per_atom": 14, "magnetic_order": "none"}, "notes_on_the_results": {"notes": ["The free electrons' plasma energy is 5.44 eV (5.4 across c and 5.6 along c). The mean ε₁ first rises through zero at 0.82 eV, but with an ε₂ of 36 that is too damped to count as a plasmon. The lowest zero that is sharp, or has little loss, is the plasmon at 22.45 eV.", "Up to 8 eV, the mean ε₂ of the transitions between bands has local peaks of 40 at 1.0 eV and 17 at 4.1 eV. It is already over 1 at 0.3 eV, the lowest energy that is looked at, so no onset is given. A clear window, in which it stays under 1 just above the plasmon, is looked for only where the plasmon lies under 5 eV.", "At 633 nm, by axis, ε is 2.5 + 17i across c and −2.4 + 29i along c. Depending on the polarisation, it reflects 48% across c and 61% along c, a contrast of 12 points by the unrounded values.", "The absorption of a small sphere of it in water has no strong, clear peak between 0.5 and 5 eV, but rises to 42 μm² per μm³ by 5 eV. The sphere's plasmon needs ε₁ near −3.5 and a small ε₂.", "From 7.16 eV to 8 eV, the highest that is looked at, ε₁ is negative for one polarisation and positive for another, and that is the widest of several such stretches. But to count as hyperbolic it has to be larger in size than ε₂ in both, and no such range is 0.05 eV wide. Within that stretch it comes nearest at 7.43 eV, where ε is 0.48 + 7.9i across c and −0.58 + 9.4i along c."]}, "run_times": {"this_property": ["r²SCAN single point with independent-particle optics (8 atoms, 676 k-points, 97 bands, k·p interpolation between the k-points): 83 s on 4 vCPUs (AMD EPYC)."]}}